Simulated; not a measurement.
{"formula": "Cu4Au5Ga2", "space_group": "C2/m", "property": "electric field gradients and quadrupole couplings", "method": {"name": "r²SCAN", "program": "dft", "known_error": "These runs use's own PAW data, which differ from the ground state's."}, "notes": ["The gradients are for atoms at rest. Vzz is the tensor's principal value of largest size. A coupling is the size of eQVzz/h, for the isotope's tabulated quadrupole moment Q (Stone, IAEA, INDC(NDS)-0833, 2021). A site's number counts its element's sites in the structure's order.", "Spin–orbit coupling is left out, which can move the gradients at and beside Au. In our tests it moved some heavy elements' by next to nothing, and Bi's in Bi₂Se₃ by over half."], "caution": "Some of these results are doubtful; see the notes after them.", "structure": {"cell": {"a": 8.869, "b": 3.812, "c": 10.018, "beta": 102.89}, "sites": [["Cu", "4i", 0.163, 0, 0.2653], ["Cu", "4i", 0.4471, 0, 0.1847], ["Au", "2a", 0, 0, 0], ["Au", "4i", 0.2716, 0, 0.8943], ["Au", "4i", 0.3681, 0, 0.5587], ["Ga", "4i", 0.0986, 0, 0.6451]], "relaxed_in": "r²SCAN", "starting_structure": "a calculated one from the Alexandria database"}, "values": {"sites": {"Cu1": {"Vzz_1e21_V_per_m2": 2.18, "asymmetry": 0.2, "isotope": "63Cu", "quadrupole_coupling_size_MHz": 11.6, "highest_NQR_line_MHz": 5.83}, "Cu2": {"Vzz_1e21_V_per_m2": -1.73, "asymmetry": 0.32, "isotope": "63Cu", "quadrupole_coupling_size_MHz": 9.21, "highest_NQR_line_MHz": 4.68}, "Au1": {"Vzz_1e21_V_per_m2": -6.9, "asymmetry": 0.26, "Vzz_axis": "at 56° to its shortest bond (to Cu)", "isotope": "197Au", "quadrupole_coupling_size_MHz": 91.2, "highest_NQR_line_MHz": 46.1}, "Au2": {"Vzz_1e21_V_per_m2": 6.31, "asymmetry": 0.35, "Vzz_axis": "at 19° to its shortest bond (to Ga)", "isotope": "197Au", "quadrupole_coupling_size_MHz": 83.4, "highest_NQR_line_MHz": 42.5}, "Au3": {"Vzz_1e21_V_per_m2": -5.58, "asymmetry": 0.56, "Vzz_axis": "at 84° to its shortest bond (to Cu)", "isotope": "197Au", "quadrupole_coupling_size_MHz": 73.8, "highest_NQR_line_MHz": 38.8}, "Ga": {"Vzz_1e21_V_per_m2": -2.14, "asymmetry": 0.7, "isotope": "69Ga", "quadrupole_coupling_size_MHz": 8.84, "highest_NQR_line_MHz": 4.77}}}, "ground_state": {"method": "r²SCAN", "program": "dft", "energy_above_hull_meV_per_atom": 41, "magnetic_order": "none"}, "notes_on_the_results": {"notes": ["At Au1, a coarser mesh of k-points changes the gradient by 6%.", "At Au3, a coarser mesh of k-points changes the gradient by 6%.", "By Löwdin's projections in the DFT code, Au1's d orbitals hold 9.76 electrons, and dxy + dx²−y² − (dxz + dyz)/2 − dz² is +0.01, with z along the axis of Vzz; Au2's d orbitals hold 9.72 electrons, and dxy + dx²−y² − (dxz + dyz)/2 − dz² is +0.03, with z along the axis of Vzz; Au3's d orbitals hold 9.65 electrons, and dxy + dx²−y² − (dxz + dyz)/2 − dz² is +0.02, with z along the axis of Vzz. These counts move charge from anions to cations, so they compare only between sites with like neighbours, and to about 0.03 electron. A positive imbalance makes Vzz more positive, but uneven p orbitals, which aren't counted, often outweigh it.", "The gradient at Au1, Au2 and Au3 is less sure than the known error says. Those of linear gold(I) were 11 to 38% too small, and those of square-planar gold(III) up to 1.9 mm/s off, most of all where the measured one is near zero.", "At Cu1, Cu2 and Ga, a coarser mesh of k-points may change the gradient by up to a quarter, or by 0.04 × 10²¹ V/m² where it is small."]}, "run_times": {"this_property": ["r²SCAN single point with electric field gradients (11 atoms, 1,200 k-points): 56 s on 16 vCPUs (Intel Xeon).", "r²SCAN single point with electric field gradients on a coarser k-mesh as a check (11 atoms, 540 k-points): 35 s on 4 vCPUs (Intel Xeon).", "r²SCAN single point (11 atoms, 540 k-points): 27 s on 16 vCPUs (AMD EPYC).", "Together these used 24 vCPU-minutes."]}}